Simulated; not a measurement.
{"formula": "PuMgSnH", "space_group": "P4/nmm", "property": "magnetic ground state among collinear orders", "method": {"name": "r²SCAN", "program": "dft", "known_error": "On compounds of Ce, Yb and the actinides in our tests, it told rightly whether a magnet has a net moment or is an antiferromagnet in 29 of 41, and gave moments to 30 of 43 that have no magnetic order."}, "notes": ["The moments are spins alone, and a site's is that within a sphere whose radius is about 0.4 of its atom's shortest bond.", "The values with spin–orbit coupling rest on a further run, with no atom moved and the spins started along c. All the others leave it out. A small change in an actinide's spin doesn't show that the coupling matters little.", "A partly filled 5f shell has several states in r²SCAN, and a calculation can end in one that is up to 0.1 eV per atom above the lowest, with another gap and another ranking of the magnetic orders. In our tests, r²SCAN's volumes for metals with moments on plutonium ran from 6% too small to 10% too large.", "The moments on plutonium are the spins alone, without the orbital moment, which opposes the spin and is usually as large or larger. The real moments on plutonium, and their order, may be quite different, and in many such metals they vanish. With five 5f electrons plutonium's real moment is about 1 μB at most, and with six it is zero, so a larger spin here doesn't mean a larger real moment.", "The fillings of the 5f orbitals in these states weren't compared, so some of the difference between them may not be a coupling of the spins.", "DFT can miss strong correlation in the 5f bands of plutonium, so the real states at the Fermi level may be quite different.", "r²SCAN can give a metal moments that are too large, or that the real one lacks, and can choose the wrong order."], "caution": "Some of these results are doubtful; see the notes after them.", "structure": {"origin_choice": 2, "cell": {"a": 4.376, "c": 8.298}, "sites": [["Pu", "2c", 0.25, 0.25, 0.3756], ["Mg", "2a", 0.75, 0.25, 0], ["Sn", "2c", 0.25, 0.25, 0.7725], ["H", "2b", 0.75, 0.25, 0.5]], "relaxed_in": "r²SCAN", "starting_structure": "a calculated one from the Alexandria database"}, "values": {"magnetic_order": "antiferromagnetic", "kind_of_order_is_decided_in_this_method": true, "net_moment_μB_per_formula_unit": 0.0, "site_moments_μB": {"Pu": [4.59, -4.59]}, "with_spin_orbit": {"sizes_of_spin_moments_μB": {"Pu": 4.37}}, "without_it_on_the_same_k_points": {"sizes_of_spin_moments_μB": {"Pu": 4.58}}, "list_of_orders": [{"order": "the ground state's order (spins opposed in half of the Pu–Pu pairs at 3.69 Å and 3/4 at 4.37 Å)", "energy_meV_per_magnetic_atom": -46}, {"order": "spins opposed in 3/4 of the Pu–Pu pairs at 3.69 Å and half at 4.37 Å", "energy_meV_per_magnetic_atom": -40}, {"order": "spins opposed in half of the Pu–Pu pairs at 3.69 Å and all at 4.37 Å", "energy_meV_per_magnetic_atom": -25}, {"order": "spins opposed in 1/4 of the Pu–Pu pairs at 3.69 Å and half at 4.37 Å", "energy_meV_per_magnetic_atom": -19.0}, {"order": "spins opposed in all of the Pu–Pu pairs at 3.69 Å and none at 4.37 Å", "energy_meV_per_magnetic_atom": -13.8}, {"order": "parallel spins", "energy_meV_per_magnetic_atom": 0}]}, "ground_state": {"method": "r²SCAN", "program": "dft", "energy_above_hull_meV_per_atom": 0}, "notes_on_the_results": {"notes": ["By their coarse meshes of k-points, the list's energies can be several meV off.", "Spins are opposed in half of the Pu–Pu pairs at 3.72 Å and in 3/4 at 4.38 Å.", "This is the lowest state found from nine collinear starts. The list's distances and energies, per Pu, are from rougher runs with fewer k-points, on the structure to which parallel spins first relaxed. With the two compared states relaxed and with the full k-points, this state lies 35 meV per Pu below parallel spins. The list leaves out further states, from −11.8 up.", "Parallel spins gain 16.6 meV per Pu by a distortion that changes the crystal's symmetry, to which an opposed order led, and the comparison allows for that. Much of that gain may come from another filling of the f orbitals, and not from the atoms' moves.", "In its magnetic order, a distortion shifts atoms by up to 0.04 Å, which is averaged out in the structure that is given. Before that averaging, half of Pu has 4 H (3 at 2.42 and 1 at 2.43 Å) and half has 4 H (1 at 2.40, 1 at 2.41 and 2 at 2.43 Å).", "Spin–orbit coupling takes the ground state's density of states at the Fermi level from 0.53 to 0.73 per eV per atom. So large a change may come from a sharp peak, and is then unreliable."]}}